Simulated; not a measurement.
{"formula": "TlBiS2", "space_group": "R-3m", "property": "relaxed structure and ground state", "method": {"name": "OFR2", "program": "VASP 6.6.1", "in_general": "The crystal is relaxed with density functional theory in VASP, a plane-wave PAW code, using OFR2, a meta-GGA functional that takes the density's Laplacian in place of the orbitals' kinetic energy, with spin. DFT starts from a learned potential's guess (PET-MAD or PET-OMat) where that lies near the starting structure, and from the starting structure too where the guess goes far. A few collinear magnetic orders are tried wherever a moment survives, and the relaxation keeps the starting symmetry unless such an order lowers it. All this is at 0 K, for perfectly ordered crystals, without zero-point energy, spin–orbit coupling, a Hubbard U or long-range dispersion forces. VASP gives the energies, forces and stresses, and our own optimiser moves the atoms and the cell, with the stress corrected for the finite cutoff. In our tests 14 of 17 magnets with up to four atoms gave a result, for 4 to 38 core-hours each, and most larger ones hadn't after three hours on 16 CPUs. Its stress missed its energy's slope by enough to move the volumes of elemental H, Mn and Fe by 4 to 5%, and its forces on Zr were noisy by up to 0.08 eV/Å. Two elements that it doesn't take here converged in it to energies that seem too low by over 0.1 eV per atom, and a compound could do the same.", "caveats": ["Spin–orbit coupling, which is left out, may narrow or close this gap. In our tests on 266 insulators with bismuth, pooled over methods from PBE and r²SCAN to hybrids and G₀W₀, it took 0.45 eV off the gap in the median, and up to 1.7.", "In our tests this functional took one or more elements, which it isn't run on, to energies that seem too low by over 0.1 eV per atom. A compound could do the same."]}, "values": {"volume_Å3_per_atom": 26.49, "density_g_per_cm3": 7.48, "formation_energy_eV_per_atom": -0.464, "band_gap_eV": 0.44, "least_direct_gap_eV": 0.44, "magnetic_order": "none"}, "structure": {"cell": {"a": 4.087, "c": 21.977}, "sites": [["Tl", "3a", 0, 0, 0], ["Bi", "3b", 0, 0, 0.5], ["S", "6c", 0, 0, 0.2378]], "relaxed_in": "OFR2", "starting_structure": "a measured one from the Crystallography Open Database", "before_relaxation": {"space_group": "R-3m", "cell": {"a": 4.104, "c": 21.872}, "sites": [["Tl", "3a", 0, 0, 0], ["Bi", "3b", 0, 0, 0.5], ["S", "6c", 0, 0, 0.2376]]}}, "measured": ["Measured at 295 K: a = 4.104 Å and c = 21.872 Å (Teske and Bensch, Acta Crystallographica E, 2006; COD 2209681). The relaxed volume is 0.3% smaller. In the measured cell, the relaxed fractional coordinates put every atom within 0.01 Å of its measured place."], "notes_on_the_results": {"notes": ["Relaxed TlBiS₂: space group R-3m, 4 atoms in the primitive cell, 26.49 Å³ per atom, 7.48 g/cm³", "Neighbours: Tl has 6 S at 3.16 Å [TlS₆ octahedron, angles 81 to 99°]. Bi has 6 S at 2.83 Å [BiS₆ octahedron]. S has 3 Bi at 2.83 Å and 3 Tl at 3.16 Å.", "Formation energy: −0.464 eV per atom, from hcp Tl (space group P6_3/mmc), rhombohedral Bi (space group R-3m) and orthorhombic S₈ (space group Fddd).", "Magnetism: no moments survive from a start with parallel spins.", "Band gap (OFR2): 0.44 eV, direct, at Γ. Spin–orbit coupling, which is left out, may narrow or close this gap. In our tests on 266 insulators with bismuth, pooled over methods from PBE and r²SCAN to hybrids and G₀W₀, it took 0.45 eV off the gap in the median, and up to 1.7."]}, "run_times": {"this_calculation": ["VASP, OFR2 single point (4 atoms, 49 k-points, spin-polarised, light settings): 61 s on 4 vCPUs (AMD EPYC).", "The learned potential PET-OMat, finite-difference Hessian to precondition DFT's relaxation, 2 runs (4 atoms): 9 to 11 s each on 4 vCPUs (AMD EPYC).", "VASP, OFR2 relaxation (4 atoms, 108 k-points, 4 steps): 2.9 min on 4 vCPUs (AMD EPYC).", "VASP, OFR2 relaxation (4 atoms, 242 k-points, 3 steps): 84 s on 16 vCPUs (AMD EPYC).", "VASP, OFR2 single point with band energies (4 atoms, 242 k-points, bands at 164 k-points): 3.5 min on 4 vCPUs (AMD EPYC).", "Together these used 54 vCPU-minutes."]}}